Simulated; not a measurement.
{"step": "AlH(iPr-amd)* → AlH* + iPr-amd*", "abbreviations": {"iPr-amd": "N,N'-diisopropylacetamidinate, C8H17N2"}, "face": "Ni₂Al₃(10-11)", "about": "Part of a network of reactions for the thermal atomic layer deposition of Ni2Al3 on itself. The slab was cut from the crystal at rev-vdW-DF2's lattice (a = 4.023, c = 4.895 Å), and is 8.5 Å thick, with its lowest 56% of atoms held and Al outermost. In rev-vdW-DF2 it had the lowest surface energy of 27 endings of 9 low-index faces that aren't polar, each in its smallest cell, at chemical potentials midway between those of the film's equilibria with its two neighbouring solids. In rev-vdW-DF2's tests of this slab with Cl, CO and an adatom, a finer k-mesh than the energies' moved an energy of adsorption by up to 0.01 eV (0.9%), a wider cell (where the site was the same) by 0.01 eV (0.9%), and more held layers by 0.04 eV (2.9%), where the percentages are of those energies' mean size.", "method": "Plane-wave PAW DFT in our DFT code. rev-vdW-DF2 made the structures and vibrations, from starts that learned potentials proposed, and r²SCAN+rVV10, optB88-vdW and RPBE are single points on those structures. optB88-vdW is close kin to rev-vdW-DF2, so their agreement shows little, and RPBE has no dispersion, so it binds large fragments too weakly. A star marks what is adsorbed. Each fragment is alone in its cell on a clean face, where a film that grows is crowded and rough. Energies are electronic, with no zero-point energy unless they say so. The slab is Al96Ni48, with its lowest 80 atoms held, in a cell of 1.93 nm² by 27.5 Å, with a dipole correction. Its k-mesh is 2×2 shifted for structures and 3×3 for energies, which are extrapolated from a Gaussian smearing of 0.2 eV. Each energy had a search for lower electronic states. rev-vdW-DF2's also tested for a magnet, and the other methods have spin only where it found one. Wavenumbers are with the slab held still, so by the reduced mass the stretch of a bond to one of its atoms is too low, by up to about half where that atom is much the lighter. Reactants and products are each at their lowest found, and apart, from runs that aren't among those timed here. Atoms count as bonded within 1.22 times the sum of their covalent radii plus 0.1 Å, and hollows of different stacking aren't told apart.", "search": "The learned potential PET-MAD began 32 scans, and refined the lowest, which it also tried at 24 other places. Another learned potential climbed from 32 copies of the lowest tops. DFT tried 4 of the lowest paths, and a lower one may exist. Moves between sites and conformers are taken to be faster than the step. One calculator jumped between all these structures, which is the likely cause of any warning on its trajectory's energy.", "known_errors": ["Against 15 barriers of small molecules on Ru, Rh, Ir and NiAl, derived from measurements (three are those of functionals that match molecular beams, one of them RPBE), the mean absolute error was 0.41 eV (46% of the mean size) in rev-vdW-DF2, 0.50 (55%) in r²SCAN+rVV10, 0.35 (39%) in optB88-vdW and 0.16 (18%) in RPBE. On average rev-vdW-DF2 put the 7 from the gas 0.56 eV (77%) too low, the 5 splittings on the surface 0.29 eV (31%) too low and the 3 recombinations 0.28 eV (22%) too high. In rev-vdW-DF2, 29 differences between them of over 0.2 eV (0.87 on average) were 58% off, and 86% had the right sign. So rev-vdW-DF2 missed our pass mark (0.2 eV and 25%, with differences under 50% off and 85% right in sign). RPBE met it. Trends between faces are barely tested. No measured case had a halogen, a precursor or a large ligand, or was on Mo or a silicide.", "In all 26 whole reactions that were checked against tabulated enthalpies (of metal halides, carbonyls and RuO₄), all four methods put the way from the gaseous precursor to the film too far uphill, by a mean 1.6 to 1.9 eV a molecule (47% to 57% of the mean size). Their spread doesn't show this error, and how it's shared among the steps is unknown.", "A random 162 steps were searched again on PET-MAD alone, about three times as hard and from another seed. In rev-vdW-DF2 its top was over 0.1 eV lower (about 14% of a typical barrier) in 24, and that much higher in 11. Only 10 of the lower ones were converged saddles that lead to the products, and those were at most 0.5 eV lower.", "As a test of the program alone, VASP made r²SCAN+rVV10 single points on the same structures for 1099 steps of smaller fragments without spin. Its barriers differed from our DFT code's by a mean 0.004 eV (0.6% of their mean size), and by at most 0.03."], "outcome": "The top is a saddle that was converged on DFT's forces, with a negative curvature along its mode. DFT relaxations from its two sides gave the structures before and after it. Those could stop at 0.05 eV/Å, so either may be a shelf and no true minimum.", "top_above_the_reactants_eV": {"r²SCAN+rVV10": 1.42, "optB88-vdW": 1.32, "RPBE": 1.13}, "reaction_energy_eV": {"rev-vdW-DF2": -0.08, "r²SCAN+rVV10": -0.12, "optB88-vdW": -0.05, "RPBE": -0.63, "range": "0.58 eV, 264% of their mean size (0.07 eV without RPBE)", "signs": "agree"}, "rates": {"about": "By transition-state theory, at kT/h over the highest in free energy of the top and the two sides, with no tunnelling, diffusion or count of equivalent paths. Where two fragments meet, a constant is per site, and is to be multiplied by both coverages. The adsorbate's atoms vibrate harmonically on a rigid slab, with imaginary modes and those under 50 cm⁻¹ raised to that, which understates the entropy of what is loosely bound.", "°C": [200, 300, 400], "forward": {"rev-vdW-DF2_zero_point_change_to_the_top_eV": 0.03, "rev-vdW-DF2_prefactor_over_the_top_at_300_°C_per_s": "2.5e+13", "log10_rate_constant_per_s": {"rev-vdW-DF2": [-0.5, 1.9, 3.6], "r²SCAN+rVV10": [-2.1, 0.6, 2.5], "optB88-vdW": [-1.1, 1.5, 3.3], "RPBE": [1.0, 3.2, 4.7], "range": [3.1, 2.6, 2.2], "range_without_RPBE": [1.6, 1.3, 1.1]}}, "backward": {"rev-vdW-DF2_zero_point_change_to_the_top_eV": 0.0, "rev-vdW-DF2_prefactor_over_the_top_at_300_°C_per_s": "5.3e+11", "log10_rate_constant_per_s": {"rev-vdW-DF2": [-2.7, -0.2, 1.5], "r²SCAN+rVV10": [-4.7, -1.9, 0.1], "optB88-vdW": [-2.9, -0.4, 1.4], "RPBE": [-7.0, -3.7, -1.5], "range": [4.3, 3.5, 3.0], "range_without_RPBE": [2.0, 1.7, 1.4]}}}, "in_rev-vdW-DF2": {"apart": {"AlH(iPr-amd)*": "Al to 3 Al; C to 1 Al; N to 1 Al (×2)", "AlH*": "Al to 4 Al", "iPr-amd*": "N to 1 Al (×2)"}, "along_the_path": {"before": {"eV_against_the_top_on_the_structures_mesh": -0.5, "parting_Al1–N18_Å": 1.92, "bonded": "Al to 4 Al; N to 1 Al; H to 1 Al"}, "top": {"eV_against_the_top_on_the_structures_mesh": 0.0, "parting_Al1–N18_Å": 2.22, "bonded": "Al to 2 Al; N to 1 Al (×2); H to 1 Al"}, "after": {"eV_against_the_top_on_the_structures_mesh": -0.77, "parting_Al1–N18_Å": 4.41, "bonded": "Al to 4 Al; N to 1 Al (×2); H to 1 Al"}}, "at_the_top": {"bonds_to_the_slab_Å": {"Al1–Al(s)": [2.65, 2.73], "N7–Al(s)": [1.99], "N18–Al(s)": [2.34], "H29–Al(s)": [1.74]}, "own_bonds_Å": {"C2–C6": 1.51, "C6–N7": 1.33, "N7–C8": 1.5, "C8–C10": 1.53, "C8–C14": 1.54, "Al1–N18": 2.22, "C6–N18": 1.38, "N18–C19": 1.51, "C19–C21": 1.53, "C19–C25": 1.52, "Al1–H29": 1.76}, "bader_charge_e": -1.33, "bader_charges_e": {"Al1": 0.65, "C2": 0.01, "C6": 0.92, "N7": -1.35, "C8": 0.32, "C10": 0.02, "C14": 0.01, "N18": -1.33, "C19": 0.31, "C21": 0.01, "C25": 0.01}, "work_function_eV": {"clean": 3.88, "with_it": 3.22}, "largest_move_of_a_slab_atom_Å": 0.31, "wavenumbers_cm-1": "21i 49 65 68 103 111 139 141 154 168 176 195 199 209 220 228 236 250 275 292 351 384 425 432 472 486 505 535 595 672 769 795 865 898 907 910 934 934 987 994 1004 1085 1099 1116 1127 1148 1154 1218 1248 1272 1280 1295 1313 1342 1348 1351 1352 1365 1368 1411 1418 1420 1424 1428 1434 1439 1445 1455 1459 1486 2779 2920 2926 2930 2935 2940 2942 2986 2992 2998 3005 3006 3006 3020 3021 3040 3147", "structure_Å": "Al1 0.00 0.00 2.25; C2 0.96 -2.94 4.38; H3 0.28 -3.76 4.62; H4 0.72 -2.10 5.05; H5 1.97 -3.26 4.58; C6 0.79 -2.49 2.95; N7 1.85 -2.26 2.17; C8 3.23 -2.19 2.75; H9 3.84 -1.93 1.85; C10 3.43 -1.01 3.70; H11 3.07 -0.08 3.24; H12 2.91 -1.15 4.66; H13 4.51 -0.90 3.91; C14 3.85 -3.50 3.27; H15 4.91 -3.53 2.98; H16 3.36 -4.38 2.83; H17 3.81 -3.59 4.36; N18 -0.47 -2.16 2.48; C19 -1.59 -2.48 3.44; H20 -1.24 -2.22 4.45; C21 -1.96 -3.97 3.42; H22 -2.58 -4.20 2.54; H23 -1.09 -4.63 3.36; H24 -2.53 -4.22 4.32; C25 -2.83 -1.63 3.21; H26 -3.62 -1.97 3.90; H27 -2.65 -0.57 3.40; H28 -3.22 -1.74 2.18; H29 -1.62 0.46 1.77; Al(s) 1.16 0.72 -0.02; Al(s) -1.57 0.29 0.04; Al(s) 1.77 -1.95 0.21; Al(s) -0.92 -2.36 0.19"}}, "notes": ["Whatever has over nine atoms other than H is in a wider cell than the rest. Each energy is taken against its own cell's clean slab."], "run_times": ["a search for a fragment's poses with the learned potential PET-MAD (173 atoms): 1,651 s on 16 vCPUs (AMD EPYC).", "a search for a step's saddles with the learned potential PET-MAD (173 atoms): 3,506 s on 16 vCPUs (Intel Xeon).", "rev-vdW-DF2 search for a saddle and its ends in our DFT code, with the learned potential PET-MAD choosing the steps, 2 runs (173 atoms): 1,351 to 4,749 s each on 16 vCPUs (AMD EPYC, Intel Xeon).", "rev-vdW-DF2 relaxation of a slab in our DFT code (144 atoms): 128 s on 16 vCPUs (Intel Xeon).", "rev-vdW-DF2 single point on a slab in our DFT code, with a search for lower electronic states, 2 runs (144 atoms): 99 to 707 s each on 16 vCPUs (AMD EPYC, Intel Xeon).", "r²SCAN+rVV10 single point on a slab in our DFT code, with a search for lower electronic states, 2 runs (144 to 173 atoms): 380 to 1,047 s each on 16 vCPUs (Intel Xeon).", "optB88-vdW single point on a slab in our DFT code, with a search for lower electronic states, 2 runs (144 to 173 atoms): 102 to 160 s each on 16 vCPUs (AMD EPYC).", "RPBE single point on a slab in our DFT code, with a search for lower electronic states, 2 runs (144 to 173 atoms): 76 to 110 s each on 16 vCPUs (AMD EPYC).", "searches for saddles and their ends with a learned potential, and not DFT (173 atoms): 22 s on one shared H100.", "a run of our DFT code that needed more memory (173 atoms): 286 s on 16 vCPUs (AMD EPYC).", "rev-vdW-DF2 single point on a slab in our DFT code, with a search for lower electronic states (173 atoms): 297 s on 32 vCPUs (AMD EPYC).", "rev-vdW-DF2 force constants of an adsorbate by finite differences in our DFT code, 5 runs (173 atoms): 1,164 to 3,626 s each on 16 vCPUs (AMD EPYC, Intel Xeon)."]}